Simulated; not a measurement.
{"material": "amorphous SiO₂/largely crystalline HfO₂ with an oxide layer of 50% In and 50% Th", "family": "dipole layers between amorphous silica and largely crystalline hafnia", "design": {"dopant": "Th", "codopant": "In", "share": 50}, "added_cations_1e14_per_cm2": {"In": 3.63, "Th": 3.63}, "method": "Learned potentials made this structure. NEP89 quenched the two films, and PET-MAD relaxed them, and then, with every mass set to 25 u, melted the middle of the stack at 5000 K, held it at 3200 K for 4.5 ps, cooled it to 1400 K in 9 ps and then to 100 K, and relaxed it. r²SCAN at 500 eV (PAW, Γ point, dipole correction) then relaxed it for up to 12 steps, towards 0.12 eV/Å. Atoms tagged 0 stayed where the potentials put them, and those tagged 2 moved as one body. The undoped stacks' and crystalline oxides' values were calculated beforehand in the DFT code, with the same PAW files. A threshold shift is the vacuum step of a blank, which is the same stack with a layer of HfO₂, less this stack's.", "check_against_measurements": "This method missed its check: for six elements, differences between mean shifts were 0.32 V off, where 0.25 was allowed and predicting no change gives 0.44. That supports a large change's direction, and not its size. The other quantities are unchecked. No measured shift was compared for In. No measured shift was compared for Th.", "limits": "There is no silicon channel, gate metal or fixed charge, and the layer was put at the interface by hand. The potentials have no explicit long-range electrostatics. PET-MAD's energies favour large dipoles more than r²SCAN's do, so it probably exaggerates differences between layers. The slab's free faces can set its gap. The melt's height is fixed by an assumed volume for each oxide, which the added thickness mostly repeats.", "note": "This is one small glass. Its step scatters from glass to glass by 0.6 to 1.2 V, depending on the layer, so only the mean of many is a prediction. A state's shares are as the DFT code divides it among the atoms, and another division would give other shares.", "zero_of_the_shifts": "The blank only adds HfO₂ to HfO₂, which should shift nothing, yet its vacuum step lies 0.26 ± 0.05 V from that of the stack with no layer, for an unknown cause. So the zero of these shifts is unsure by about that much, and those from the blank were mostly more negative than the measured ones. This layer's mean shift is negative from the blank and positive from the stack with no layer, so the calculation doesn't show which way it moves a threshold.", "threshold_shift_of_all_cells_V": {"mean": -0.2, "standard_error": 0.065, "cells": 126, "mean_from_the_stack_with_no_layer": 0.063}, "r2SCAN": {"vacuum_step_hafnia_less_silica_eV": -1.064, "slab_gap_eV": 3.504, "highest_filled_state_shares": {"Si": 0.0, "O": 0.95, "Hf": 0.04, "In": 0.0, "Th": 0.0}, "lowest_empty_state_shares": {"Si": 0.06, "O": 0.52, "Hf": 0.03, "In": 0.3, "Th": 0.1}, "threshold_shift_V": -0.462, "largest_force_left_eV_per_angstrom": 1.776, "dopants": {"In": {"effective_coordination_number": 4.71, "oxygen_bond_angstrom": 2.127, "share_of_its_oxygens_on_Si": 0.41, "share_of_its_oxygens_on_Hf": 0.41}, "Th": {"effective_coordination_number": 5.01, "oxygen_bond_angstrom": 2.327, "share_of_its_oxygens_on_Si": 0.5, "share_of_its_oxygens_on_Hf": 0.5}}, "Si_O_Si_bridges": 39, "oxygens_on_one_Si": 18, "O_O_bonds": 0}, "structure_from_the_learned_potentials": {"cell_angstrom": [10.5, 10.5, 30.0], "elements": "Si Si O O Si O Si O Si Si O O O O O O Si O O Si O O Si O O O O O Si O O O O Si O O Si Si O O Si O Si Si O O Si Si O O O O O O Si O O O O O O O Si O O Si O Si Si O O Si O O O Hf Hf O Hf Hf O Hf Hf O O O O O O Hf O O O O O O O O O Hf Hf O O O Hf Hf O O O Hf O O O O Hf O Hf O O Hf Hf O Hf Hf Hf Hf O O O O O Hf O Hf O O O O O Hf O O O Hf In O O O Th O O O O O O O Th In O In O O In Th O Th", "tags": "1010111100011110001000011011000000011001111000111010100111000110000100011122122211121221221112212221211211121222212111221211212111222211212111221111111111111111111111", "positions_angstrom": [[9.86, 3.249, 12.232], [3.743, 7.962, 6.484], [0.462, 3.347, 13.396], [6.683, 7.696, 8.379], [9.658, 6.151, 12.203], [1.248, 7.92, 9.764], [1.225, 7.69, 16.548], [2.748, 5.666, 9.599], [7.82, 4.75, 7.537], [2.595, 2.684, 7.813], [5.491, 1.182, 6.65], [3.882, 2.853, 13.021], [7.284, 3.173, 14.453], [0.178, 0.852, 18.651], [5.898, 9.762, 10.677], [7.615, 5.301, 9.055], [2.109, 6.927, 8.793], [10.08, 1.79, 8.649], [6.132, 6.912, 10.78], [6.416, 6.373, 9.263], [4.412, 10.348, 8.612], [3.906, 3.559, 8.132], [4.159, 0.345, 7.076], [1.193, 8.543, 17.922], [3.612, 6.955, 13.332], [9.396, 4.462, 7.373], [6.3, 2.571, 12.104], [4.35, 1.418, 10.83], [6.806, 7.455, 6.767], [1.114, 6.364, 7.661], [6.284, 1.548, 9.147], [2.072, 2.208, 9.249], [2.573, 7.153, 5.632], [4.028, 4.717, 9.253], [5.128, 5.672, 8.6], [0.086, 2.976, 10.83], [10.113, 8.038, 9.905], [6.64, 1.864, 7.581], [7.368, 5.939, 6.511], [3.716, 5.615, 15.604], [3.184, 1.774, 14.047], [0.816, 9.32, 12.815], [1.836, 10.266, 11.989], [9.496, 8.738, 6.839], [3.752, 9.564, 6.184], [1.523, 3.654, 7.14], [4.756, 2.757, 11.644], [0.652, 1.8, 9.89], [4.513, 4.059, 10.68], [0.493, 5.216, 5.444], [8.842, 2.024, 12.576], [6.892, 3.44, 7.304], [2.559, 2.535, 15.335], [9.544, 8.254, 8.4], [1.056, 6.641, 6.069], [9.719, 6.628, 10.642], [9.31, 9.145, 10.803], [3.112, 9.473, 11.446], [3.296, 7.754, 8.048], [2.926, 1.389, 6.923], [8.011, 1.134, 7.184], [0.977, 0.484, 10.779], [7.35, 2.108, 13.256], [10.473, 7.84, 5.886], [5.292, 7.533, 6.151], [9.605, 1.288, 7.155], [10.063, 10.273, 6.774], [5.253, 0.481, 9.849], [0.107, 3.94, 6.436], [7.954, 8.522, 6.297], [10.096, 2.412, 6.047], [3.755, 7.116, 14.922], [0.614, 3.911, 18.83], [7.912, 2.128, 17.503], [1.926, 4.135, 22.739], [8.646, 0.634, 24.121], [4.521, 1.274, 16.845], [4.644, 7.639, 22.546], [3.399, 0.636, 24.131], [6.06, 2.385, 23.02], [5.687, 4.124, 19.046], [5.903, 9.733, 14.611], [4.696, 4.865, 17.232], [9.897, 4.138, 22.535], [0.493, 2.384, 20.954], [9.896, 0.637, 22.539], [4.695, 2.389, 24.497], [8.043, 0.312, 19.53], [4.645, 0.64, 22.543], [0.813, 5.886, 23.021], [8.497, 2.5, 20.678], [6.132, 6.264, 20.78], [6.676, 5.442, 16.83], [9.894, 7.637, 22.536], [1.925, 7.638, 22.741], [9.556, 0.091, 15.916], [9.943, 2.388, 24.495], [7.503, 9.387, 24.545], [7.503, 5.882, 24.55], [6.993, 6.159, 18.856], [6.06, 9.386, 23.023], [5.994, 10.378, 16.521], [5.777, 2.374, 20.936], [2.252, 2.386, 24.556], [1.697, 10.014, 19.067], [9.728, 0.813, 20.501], [0.039, 3.356, 16.203], [2.254, 9.386, 24.555], [3.444, 9.404, 19.853], [3.398, 7.636, 24.133], [7.175, 0.636, 22.729], [4.645, 4.143, 22.545], [1.925, 0.636, 22.743], [5.725, 9.304, 20.886], [0.812, 2.386, 23.024], [3.29, 2.089, 20.377], [7.1, 2.576, 19.264], [3.284, 5.87, 20.436], [9.944, 9.382, 24.495], [8.649, 7.632, 24.122], [9.862, 4.035, 20.445], [7.502, 2.383, 24.544], [4.659, 0.551, 20.436], [4.606, 7.554, 20.392], [0.811, 9.385, 23.024], [1.717, 5.536, 19.074], [7.175, 4.136, 22.73], [9.059, 5.353, 15.25], [2.201, 0.892, 13.127], [8.27, 4.598, 19.236], [7.172, 7.634, 22.737], [3.398, 4.136, 24.132], [9.944, 5.883, 24.492], [8.648, 4.133, 24.12], [4.986, 6.758, 18.498], [5.474, 1.182, 18.69], [4.695, 5.887, 24.507], [5.078, 3.075, 16.556], [2.252, 5.886, 24.552], [4.194, 3.819, 20.426], [7.669, 8.683, 15.255], [0.534, 5.719, 20.704], [4.697, 9.388, 24.501], [6.058, 5.884, 23.028], [4.477, 8.064, 11.804], [2.562, 7.967, 15.653], [1.313, 6.155, 17.137], [5.17, 7.83, 15.302], [7.288, 6.509, 14.835], [0.494, 6.109, 13.092], [4.319, 0.699, 14.718], [0.631, 9.753, 20.73], [9.01, 4.649, 12.164], [7.174, 0.531, 13.73], [3.165, 4.226, 18.46], [2.718, 0.883, 17.734], [9.645, 9.467, 14.132], [8.448, 3.489, 16.111], [6.167, 8.46, 13.007], [7.45, 8.553, 11.329], [7.847, 7.813, 18.259], [10.467, 7.897, 15.581], [1.202, 2.322, 17.489], [1.032, 4.81, 14.83], [8.597, 7.211, 12.948], [8.08, 9.982, 17.502]]}, "structure_after_r2SCAN": {"cell_angstrom": [10.5, 10.5, 30.0], "elements": "Si Si O O Si O Si O Si Si O O O O O O Si O O Si O O Si O O O O O Si O O O O Si O O Si Si O O Si O Si Si O O Si Si O O O O O O Si O O O O O O O Si O O Si O Si Si O O Si O O O Hf Hf O Hf Hf O Hf Hf O O O O O O Hf O O O O O O O O O Hf Hf O O O Hf Hf O O O Hf O O O O Hf O Hf O O Hf Hf O Hf Hf Hf Hf O O O O O Hf O Hf O O O O O Hf O O O Hf In O O O Th O O O O O O O Th In O In O O In Th O Th", "tags": "1010111100011110001000011011000000011001111000111010100111000110000100011122122211121221221112212221211211121222212111221211212111222211212111221111111111111111111111", "positions_angstrom": [[9.986, 3.364, 12.178], [3.743, 7.962, 6.484], [0.485, 3.288, 13.431], [6.683, 7.696, 8.379], [9.726, 6.242, 12.275], [1.252, 7.938, 9.748], [1.166, 8.033, 16.387], [2.737, 5.656, 9.584], [7.82, 4.75, 7.537], [2.595, 2.684, 7.813], [5.491, 1.182, 6.65], [3.952, 2.934, 12.882], [7.437, 3.125, 14.333], [0.276, 1.191, 18.384], [5.966, 9.688, 10.559], [7.615, 5.301, 9.055], [2.109, 6.927, 8.793], [10.08, 1.79, 8.649], [6.163, 6.901, 10.777], [6.416, 6.373, 9.263], [4.412, 10.348, 8.612], [3.906, 3.559, 8.132], [4.159, 0.345, 7.076], [1.455, 8.504, 17.98], [3.577, 7.331, 13.24], [9.396, 4.462, 7.373], [6.418, 2.801, 11.936], [4.464, 1.39, 10.869], [6.806, 7.455, 6.767], [1.114, 6.364, 7.661], [6.284, 1.548, 9.147], [2.072, 2.208, 9.249], [2.573, 7.153, 5.632], [4.028, 4.717, 9.253], [5.128, 5.672, 8.6], [0.192, 3.14, 10.752], [10.121, 8.086, 9.91], [6.64, 1.864, 7.581], [7.368, 5.939, 6.511], [3.606, 6.045, 15.489], [3.356, 1.808, 13.888], [0.896, 9.354, 12.853], [1.863, 10.307, 11.956], [9.496, 8.738, 6.839], [3.752, 9.564, 6.184], [1.523, 3.654, 7.14], [4.853, 2.804, 11.548], [0.647, 1.862, 9.884], [4.532, 4.088, 10.638], [0.493, 5.216, 5.444], [8.957, 2.088, 12.399], [6.892, 3.44, 7.304], [2.976, 2.565, 15.245], [9.544, 8.254, 8.4], [1.056, 6.641, 6.069], [9.718, 6.711, 10.695], [9.324, 9.21, 10.806], [3.091, 9.586, 11.253], [3.296, 7.754, 8.048], [2.926, 1.389, 6.923], [8.011, 1.134, 7.184], [0.871, 0.596, 10.877], [7.424, 2.22, 13.043], [10.473, 7.84, 5.886], [5.292, 7.533, 6.151], [9.605, 1.288, 7.155], [10.063, 10.273, 6.774], [5.296, 0.442, 9.834], [0.107, 3.94, 6.436], [7.954, 8.522, 6.297], [10.096, 2.412, 6.047], [3.708, 7.554, 14.812], [0.613, 4.607, 18.686], [8.11, 2.523, 17.411], [1.929, 4.754, 22.479], [8.649, 1.252, 23.861], [4.604, 1.684, 16.571], [4.648, 8.258, 22.285], [3.402, 1.255, 23.87], [6.063, 3.004, 22.76], [5.666, 4.78, 18.858], [6.046, 9.881, 14.55], [4.826, 5.354, 16.991], [9.9, 4.757, 22.274], [0.509, 2.966, 20.664], [9.899, 1.256, 22.278], [4.698, 3.008, 24.237], [8.217, 0.511, 19.334], [4.648, 1.258, 22.282], [0.816, 6.505, 22.76], [8.522, 2.974, 20.316], [6.119, 6.845, 20.608], [6.721, 6.012, 16.726], [9.897, 8.256, 22.275], [1.928, 8.257, 22.48], [9.438, 1.124, 15.362], [9.946, 3.007, 24.235], [7.506, 10.006, 24.284], [7.506, 6.5, 24.289], [6.994, 6.749, 18.696], [6.063, 10.005, 22.762], [6.225, 10.912, 16.356], [5.763, 2.983, 20.675], [2.256, 3.005, 24.296], [1.706, 10.285, 18.849], [9.774, 1.317, 20.236], [0.642, 3.46, 16.303], [2.257, 10.005, 24.295], [3.388, 9.958, 19.808], [3.401, 8.255, 23.872], [7.178, 1.254, 22.469], [4.648, 4.762, 22.285], [1.928, 1.255, 22.482], [5.73, 9.956, 20.622], [0.815, 3.004, 22.764], [3.255, 2.798, 20.006], [7.075, 3.224, 18.975], [3.269, 6.512, 20.176], [9.947, 10.001, 24.235], [8.652, 8.251, 23.861], [9.836, 4.624, 20.216], [7.505, 3.002, 24.284], [4.619, 1.181, 20.148], [4.621, 8.207, 20.168], [0.814, 10.004, 22.763], [1.688, 6.299, 18.856], [7.178, 4.755, 22.47], [9.463, 5.212, 15.14], [2.261, 0.948, 13.081], [8.212, 5.158, 19.098], [7.175, 8.253, 22.477], [3.401, 4.754, 23.871], [9.947, 6.502, 24.232], [8.651, 4.752, 23.86], [5.076, 7.476, 18.33], [5.546, 1.75, 18.474], [4.698, 6.506, 24.246], [5.154, 3.533, 16.462], [2.255, 6.505, 24.291], [4.18, 4.516, 20.193], [7.931, 9.255, 15.082], [0.497, 6.374, 20.466], [4.7, 10.007, 24.241], [6.061, 6.502, 22.768], [4.544, 8.256, 11.687], [2.39, 8.397, 15.403], [1.144, 6.458, 16.732], [5.035, 8.308, 15.342], [8.297, 7.027, 15.461], [0.611, 6.146, 13.087], [4.511, 0.793, 14.49], [0.681, 10.237, 20.527], [9.116, 4.724, 12.163], [7.234, 0.624, 13.296], [3.135, 4.876, 18.193], [2.923, 1.202, 17.734], [9.573, 10.288, 13.65], [9.103, 3.118, 15.616], [6.162, 8.632, 12.95], [7.52, 8.432, 11.429], [8.183, 8.078, 17.808], [10.238, 8.597, 15.856], [1.671, 2.941, 17.985], [1.373, 4.838, 14.767], [8.711, 7.312, 13.027], [8.34, 10.614, 17.223]]}, "run_times": ["melt and quench of 2 cells with the learned potential PET-MAD, 64 runs (166 atoms): 2,127 to 7,478 s each on 4 vCPUs (AMD EPYC, Intel Xeon).", "r²SCAN relaxation, 128 runs (166 atoms): 109 to 1,569 s each on 16 vCPUs (AMD EPYC, Intel Xeon).", "HSE06 single point, 4 runs (166 atoms): 486 to 1,029 s each on 16 vCPUs (AMD EPYC, Intel Xeon)."]}